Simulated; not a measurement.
{"formula": "Y2NpPuO8", "space_group": "P-1", "property": "electric field gradients and quadrupole couplings", "method": {"name": "r²SCAN+U (U = 1 eV on Np and 1 eV on Pu)", "program": "dft", "known_error": "In our tests on 74 crystals, none a known magnet or with a U, 83 quadrupole couplings lay typically 10% from the measured ones, but small ones can be far off, and in four salts with nearly degenerate d orbitals Fe's Mössbauer splittings were mostly 1.6 to 3 times too large."}, "notes": ["The gradients are for atoms at rest. Vzz is the tensor's principal value of largest size. A coupling is the size of eQVzz/h, for the isotope's tabulated quadrupole moment Q (Stone, IAEA, INDC(NDS)-0833, 2021). A site's number counts its element's sites in the structure's order.", "Spin–orbit coupling is left out, which can move the gradients at and beside Np and Pu. In our tests it moved some heavy elements' by next to nothing, and Bi's in Bi₂Se₃ by over half.", "The gradients are those of the magnetic state, whose order, uneven filling of the orbitals or slight distortion can give a site a gradient or an asymmetry that the structure's symmetry forbids. Where it makes a site's atoms differ, the largest is given. An NQR line leaves out the hyperfine field of that order, which would split it.", "The remaining notes are on the crystal's structure and ground state.", "The ground state's moments on neptunium and plutonium are the spins alone, without the orbital moments that spin–orbit coupling brings. The real moments on neptunium and plutonium, and their order, may be quite different, or they may vanish.", "r²SCAN+U can choose the wrong magnetic order, or give one to a crystal that really has none."], "caution": "Some of these results are doubtful; see the notes after them.", "structure": {"cell": {"a": 3.786, "b": 5.335, "c": 7.566, "alpha": 86.71, "beta": 89.87, "gamma": 87.23}, "sites": [["Y", "2i", 0.4997, 0.5005, 0.2527], ["Np", "1a", 0, 0, 0], ["Pu", "1b", 0, 0, 0.5], ["O", "2i", 0.0214, 0.2356, 0.7624], ["O", "2i", 0.0208, 0.242, 0.2651], ["O", "2i", 0.4703, 0.7619, 0.9871], ["O", "2i", 0.4824, 0.7608, 0.4876]], "relaxed_in": "r²SCAN+U (U = 1 eV on Np and 1 eV on Pu)", "starting_structure": "a calculated one from the Alexandria database"}, "values": {"sites": {"Y": {"Vzz_1e21_V_per_m2": -1.86, "asymmetry": 0.51}, "Np": {"Vzz_1e21_V_per_m2": null}, "Pu": {"Vzz_1e21_V_per_m2": null}, "O1": {"Vzz_1e21_V_per_m2": -2.35, "asymmetry": 0.96, "Vzz_axis": "at 84° to its shortest bond (to Np)", "isotope": "17O", "quadrupole_coupling_size_MHz": 1.46, "highest_NQR_line_MHz": 0.388}, "O2": {"Vzz_1e21_V_per_m2": 3.66, "asymmetry": 0.69, "Vzz_axis": "towards a neighbouring Pu", "isotope": "17O", "quadrupole_coupling_size_MHz": 2.27, "highest_NQR_line_MHz": 0.631}, "O3": {"Vzz_1e21_V_per_m2": -2.39, "asymmetry": 0.88, "Vzz_axis": "along c", "isotope": "17O", "quadrupole_coupling_size_MHz": 1.48, "highest_NQR_line_MHz": 0.399}, "O4": {"Vzz_1e21_V_per_m2": 3.03, "asymmetry": 0.95, "Vzz_axis": "at 17° to its shortest bond (to Pu)", "isotope": "17O", "quadrupole_coupling_size_MHz": 1.87, "highest_NQR_line_MHz": 0.499}}}, "ground_state": {"method": "r²SCAN+U", "program": "dft", "energy_above_hull_meV_per_atom": 16, "magnetic_order": "ferromagnetic"}, "notes_on_the_results": {"notes": ["In 10²¹ V/m², Vzz comes out as +36.4 (asymmetry 0.57) at Np and +29.6 (asymmetry 0.47) at Pu. That isn't given as a value, since the f shell may be partly filled, and this calculation can't be relied on for which of its orbitals are filled.", "By Löwdin's projections, O2's p orbital along the axis of Vzz holds 1.54 electrons, and the two across it 1.65 each on average; O3's p orbital along the axis of Vzz holds 1.67 electrons, and the two across it 1.59 each on average; O4's p orbital along the axis of Vzz holds 1.56 electrons, and the two across it 1.65 each on average. These counts move charge from anions to cations, so they compare only between sites with like neighbours, and to about 0.03 electron. In our tests an imbalance of under 0.2 electron followed the gradient poorly.", "Where the asymmetry is near 1, Vzz's sign and axis say little.", "The remaining notes are on the crystal's structure and ground state.", "The crystal's relaxation began in space group Pmmm with 12 atoms in the primitive cell, and didn't keep that symmetry.", "The electrons with a U may settle in several states, and this is the lowest that a search found in this cell. An order of f orbitals can distort a crystal far more here than it really does."]}, "run_times": {"this_property": ["r²SCAN+U single point with electric field gradients (12 atoms, 240 k-points, spin-polarised): 48 s on 16 vCPUs (Intel Xeon).", "r²SCAN+U single point (12 atoms, 240 k-points, spin-polarised): 69 s on 16 vCPUs (Intel Xeon).", "Together these used 31 vCPU-minutes."]}}